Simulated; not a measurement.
{"formula": "Hf6CoGa2", "space_group": "P-62m", "property": "shifts of the vibrations at Γ with pressure", "method": {"name": "harmonic modes at Γ, from force constants by displacements in r²SCAN, in cells with 2% less and more volume, with the shape and atoms relaxed, in the same magnetic order", "program": "The DFT code, with our own scripts for the modes and their slopes", "known_error": "In our only test on a metal, Sb, the slope was nearly twice the measured one, while in 14 insulators without moments, half of 62 measured slopes, all under 10 cm⁻¹ per GPa, were met within 0.4."}, "notes": ["A Grüneisen parameter is −d ln ν/d ln V, and a slope is that times the frequency over the bulk modulus, both at zero pressure and 0 K.", "In our tests, two codes' Grüneisen parameters differed by up to 0.15 for lines above 170 cm⁻¹, and mostly by up to 0.4 for those from 90 to 150, and none under 90 was compared. For a line near 90 cm⁻¹ that pressure softens fast, they were −5.9 and −4.4.", "In our tests on 20 non-magnetic metals in r²SCAN, 1.5 times the k-points along each axis changed the highest line's Grüneisen parameter by 3% or less in 18, and by 10 and 14% in the other two.", "The k-points can move a metal's low modes far: in our tests a denser mesh raised one by half in one metal, and made a large imaginary one real in another.", "The values leave out spin–orbit coupling.", "The remaining notes are on the crystal's structure and ground state.", "r²SCAN puts the magnetic metals Cr, Fe and Co too low in energy beside many of their compounds, so one that has been made can seem unstable, most of all where that element is among its competing phases."], "caution": "Some of these results are doubtful; see the notes after them.", "structure": {"cell": {"a": 7.724, "c": 3.323}, "sites": [["Hf", "3f", 0.4011, 0, 0], ["Hf", "3g", 0.7514, 0, 0.5], ["Co", "1a", 0, 0, 0], ["Ga", "2d", "1/3", "2/3", 0.5]], "relaxed_in": "r²SCAN", "starting_structure": "a calculated one from the Materials Project"}, "values": {"highest_mode_slope_cm-1_per_GPa": 1.9, "highest_mode_gruneisen_parameter": 1.09, "least_gruneisen_parameter_of_modes_from_50_cm-1": 0.5, "modes": [{"frequency_cm-1": 87, "symmetry": "A2′", "allowed_in": "neither Raman nor infrared", "gruneisen_parameter": 1.7, "slope_cm-1_per_GPa": 1.1, "kinetic_energy_and_motion": "Hf 100%"}, {"frequency_cm-1": 87, "symmetry": "E′", "allowed_in": "Raman and infrared", "gruneisen_parameter": 1.3, "slope_cm-1_per_GPa": 0.9, "kinetic_energy_and_motion": "Hf 84%, Ga 16%"}, {"frequency_cm-1": 96, "symmetry": "E′", "allowed_in": "Raman and infrared", "gruneisen_parameter": 1.4, "slope_cm-1_per_GPa": 1.0, "kinetic_energy_and_motion": "Hf 81%"}, {"frequency_cm-1": 97, "symmetry": "E″", "allowed_in": "Raman", "gruneisen_parameter": 0.7, "slope_cm-1_per_GPa": 0.6, "kinetic_energy_and_motion": "Hf 100%"}, {"frequency_cm-1": 99, "symmetry": "A2″", "allowed_in": "infrared", "gruneisen_parameter": 0.5, "slope_cm-1_per_GPa": 0.4, "kinetic_energy_and_motion": "Hf 77%, Ga 20%"}, {"frequency_cm-1": 102, "symmetry": "A1′", "allowed_in": "Raman", "gruneisen_parameter": 1.1, "slope_cm-1_per_GPa": 0.9, "kinetic_energy_and_motion": "Hf 100%"}, {"frequency_cm-1": 107, "symmetry": "E″", "allowed_in": "Raman", "gruneisen_parameter": 1.1, "slope_cm-1_per_GPa": 0.9, "kinetic_energy_and_motion": "Hf 100%"}, {"frequency_cm-1": 130, "symmetry": "A1″", "allowed_in": "neither Raman nor infrared", "gruneisen_parameter": 1.6, "slope_cm-1_per_GPa": 1.6, "kinetic_energy_and_motion": "Ga 100%"}, {"frequency_cm-1": 131, "symmetry": "A2′", "allowed_in": "neither Raman nor infrared", "gruneisen_parameter": 1.9, "slope_cm-1_per_GPa": 1.9, "kinetic_energy_and_motion": "Hf 100%"}, {"frequency_cm-1": 132, "symmetry": "E′", "allowed_in": "Raman and infrared", "gruneisen_parameter": 2.0, "slope_cm-1_per_GPa": 2.1, "kinetic_energy_and_motion": "Hf 98%"}, {"frequency_cm-1": 147, "symmetry": "A2″", "allowed_in": "infrared", "gruneisen_parameter": 1.8, "slope_cm-1_per_GPa": 2.1, "kinetic_energy_and_motion": "Ga 69%, Hf 31%"}, {"frequency_cm-1": 147, "symmetry": "A1′", "allowed_in": "Raman", "gruneisen_parameter": 1.5, "slope_cm-1_per_GPa": 1.8, "kinetic_energy_and_motion": "Hf 100%"}, {"frequency_cm-1": 181, "symmetry": "E′", "allowed_in": "Raman and infrared", "gruneisen_parameter": 1.52, "slope_cm-1_per_GPa": 2.2, "kinetic_energy_and_motion": "Co 77%, Hf 21%"}, {"frequency_cm-1": 185, "symmetry": "E′", "allowed_in": "Raman and infrared", "gruneisen_parameter": 1.85, "slope_cm-1_per_GPa": 2.7, "kinetic_energy_and_motion": "Ga 90%"}, {"frequency_cm-1": 203, "symmetry": "E′", "allowed_in": "Raman and infrared", "gruneisen_parameter": 1.85, "slope_cm-1_per_GPa": 3.0, "kinetic_energy_and_motion": "Ga 74%, Hf 23%"}, {"frequency_cm-1": 222, "symmetry": "A2″", "allowed_in": "infrared", "gruneisen_parameter": 1.09, "slope_cm-1_per_GPa": 1.9, "kinetic_energy_and_motion": "Co 92%"}], "bulk_modulus_GPa": 127, "percent_change_of_axes_for_1_percent_of_volume": {"a": 0.31, "c": 0.37}}, "ground_state": {"method": "r²SCAN", "program": "dft", "energy_above_hull_meV_per_atom": 11, "magnetic_order": "ferromagnetic", "kind_of_order_is_decided_in_this_method": false}, "notes_on_the_results": {"notes": ["If it's really a metal, free electrons largely hide the infrared lines.", "A separate calculation of its harmonic spectrum, by frozen waves, found no imaginary mode at its own wavevectors.", "The remaining notes are on the crystal's structure and ground state.", "The magnetic order is undecided, since the lowest states are too close to rank with confidence. DFT often gives a metal weak moments that the real one lacks, so this one's may not be real.", "The moments vanish in a run with spin–orbit coupling, so the magnetic order that is given may exist only without it."]}, "run_times": {"this_property": ["r²SCAN relaxation in a fixed cell, 5 runs (9 atoms, 735 k-points, spin-polarised): from 45 s (1 step) to 1.8 min (4 steps) on 16 vCPUs (AMD EPYC), summing to 5.6 min.", "r²SCAN finite-difference Γ-point phonons with their ground state, 3 runs (9 atoms, 735 k-points, spin-polarised): 18 to 23 min each on 16 vCPUs (AMD EPYC), summing to 59 min.", "Together these used 17 vCPU-hours."]}}